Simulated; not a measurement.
{"material": "amorphous SiO₂/largely crystalline HfO₂ with an oxide layer of 75% Ga and 25% C", "family": "dipole layers between amorphous silica and largely crystalline hafnia", "design": {"dopant": "C", "codopant": "Ga", "share": 75}, "added_cations_1e14_per_cm2": {"C": 1.81, "Ga": 5.44}, "method": "Learned potentials made this structure. NEP89 quenched the two films, and PET-MAD relaxed them, and then, with every mass set to 25 u, melted the middle of the stack at 5000 K, held it at 3200 K for 4.5 ps, cooled it to 1400 K in 9 ps and then to 100 K, and relaxed it. r²SCAN at 500 eV (PAW, Γ point, dipole correction) then relaxed it for up to 12 steps, towards 0.12 eV/Å. Atoms tagged 0 stayed where the potentials put them, and those tagged 2 moved as one body. The undoped stacks' and crystalline oxides' values were calculated beforehand in the DFT code, with the same PAW files. A threshold shift is the vacuum step of a blank, which is the same stack with a layer of HfO₂, less this stack's. In trials with C alone, no chain of bonds joined the silica to the hafnia in 12 of 16 cells. The shift of such a cell is that of two separate faces with the oxide between them, and not of a bonded gate stack. About half of the carbon was free CO₂.", "check_against_measurements": "This method missed its check: for six elements, differences between mean shifts were 0.32 V off, where 0.25 was allowed and predicting no change gives 0.44. That supports a large change's direction, and not its size. The other quantities are unchecked. No measured shift was compared for C. No measured shift was compared for Ga.", "limits": "There is no silicon channel, gate metal or fixed charge, and the layer was put at the interface by hand. The potentials have no explicit long-range electrostatics. PET-MAD's energies favour large dipoles more than r²SCAN's do, so it probably exaggerates differences between layers. The slab's free faces can set its gap. The melt's height is fixed by an assumed volume for each oxide, which the added thickness mostly repeats.", "note": "This is one small glass. Its step scatters from glass to glass by 0.6 to 1.2 V, depending on the layer, so only the mean of many is a prediction. A state's shares are as the DFT code divides it among the atoms, and another division would give other shares.", "zero_of_the_shifts": "The blank only adds HfO₂ to HfO₂, which should shift nothing, yet its vacuum step lies 0.26 ± 0.05 V from that of the stack with no layer, for an unknown cause. So the zero of these shifts is unsure by about that much, and those from the blank were mostly more negative than the measured ones.", "threshold_shift_of_all_cells_V": {"mean": 0.051, "standard_error": 0.082, "cells": 126, "mean_from_the_stack_with_no_layer": 0.314}, "r2SCAN": {"vacuum_step_hafnia_less_silica_eV": -2.171, "slab_gap_eV": 3.712, "highest_filled_state_shares": {"Si": 0.01, "O": 0.95, "Hf": 0.0, "Ga": 0.03, "C": 0.0}, "lowest_empty_state_shares": {"Si": 0.02, "O": 0.54, "Hf": 0.25, "Ga": 0.18, "C": 0.01}, "threshold_shift_V": 0.566, "largest_force_left_eV_per_angstrom": 0.308, "dopants": {"C": {"effective_coordination_number": 1.99, "oxygen_bond_angstrom": 1.158, "share_of_its_oxygens_on_Si": 0.0, "share_of_its_oxygens_on_Hf": 0.5}, "Ga": {"effective_coordination_number": 4.04, "oxygen_bond_angstrom": 1.877, "share_of_its_oxygens_on_Si": 0.47, "share_of_its_oxygens_on_Hf": 0.53}}, "Si_O_Si_bridges": 42, "oxygens_on_one_Si": 12, "O_O_bonds": 0}, "structure_from_the_learned_potentials": {"cell_angstrom": [10.5, 10.5, 29.0], "elements": "Si Si O O Si O O Si O Si Si Si O O O O Si Si O O O O Si O O O O O Si O Si O O O O O Si O Si O Si O O O O O O O O O Si O Si Si Si Si O Si O O O O O Si Si O O O O O O Si O Hf O Hf O O O O O O O O O Hf O Hf Hf O O O O O O Hf Hf O Hf Hf O O O O O O Hf Hf O Hf Hf Hf O O Hf O Hf O O Hf O Hf O O Hf Hf O Hf O O O O O O Hf O O O O Hf O Hf O O O O Ga O O Ga Ga Ga O O O O O Ga O O Ga O C O C", "tags": "011000010001101000101101010110100101011010111000000101110001111011010101222121111121211212211212111121122221112122212222222212112221112211221111111111111111111111111", "positions_angstrom": [[4.136, 7.156, 6.28], [6.305, 4.4, 11.845], [7.425, 1.841, 10.544], [8.192, 3.64, 8.599], [0.783, 10.255, 5.932], [3.46, 0.611, 8.964], [5.888, 6.121, 8.499], [1.947, 5.939, 11.175], [10.328, 5.417, 7.877], [1.398, 2.364, 6.426], [1.23, 7.497, 5.851], [4.574, 7.059, 12.023], [5.648, 5.839, 12.263], [1.045, 3.868, 6.002], [3.056, 2.435, 10.454], [9.166, 0.664, 8.797], [3.33, 0.616, 7.357], [4.938, 7.411, 8.896], [2.984, 6.712, 12.148], [4.761, 0.127, 6.818], [3.355, 9.912, 15.897], [6.736, 3.54, 13.177], [5.347, 4.935, 7.477], [2.628, 10.372, 11.541], [4.253, 4.158, 8.386], [4.73, 8.202, 13.161], [7.31, 9.97, 7.033], [1.292, 6.644, 9.884], [9.384, 8.196, 10.838], [4.71, 5.647, 6.161], [8.259, 3.164, 10.131], [0.608, 2.029, 7.807], [0.932, 1.259, 5.297], [1.005, 0.775, 9.969], [3.703, 7.352, 7.839], [2.866, 4.848, 10.474], [5.804, 9.42, 7.102], [5.214, 3.684, 10.887], [8.179, 3.572, 14.008], [8.168, 1.87, 6.652], [10.406, 1.628, 9.205], [9.794, 10.191, 6.528], [7.658, 4.442, 10.928], [0.458, 0.69, 12.848], [0.786, 5.503, 12.2], [0.265, 6.257, 5.408], [1.03, 7.616, 7.481], [5.348, 8.243, 6.033], [2.071, 10.156, 6.95], [5.714, 8.797, 8.605], [7.937, 3.423, 7.025], [9.866, 2.78, 10.218], [8.584, 0.428, 7.276], [2.582, 0.911, 10.279], [3.891, 3.746, 9.97], [9.834, 5.868, 12.822], [6.418, 3.913, 6.848], [10.377, 4.962, 6.315], [2.784, 7.264, 5.423], [4.677, 7.487, 10.466], [9.096, 6.916, 11.819], [9.163, 4.432, 13.04], [6.965, 10.4, 16.41], [0.256, 6.779, 8.646], [1.248, 9.883, 12.337], [8.127, 9.172, 10.66], [2.973, 2.084, 6.727], [9.559, 7.62, 9.31], [0.846, 8.879, 5.081], [7.966, 4.461, 15.343], [8.918, 4.305, 6.07], [2.175, 9.821, 17.054], [3.522, 0.355, 23.855], [10.142, 7.353, 22.391], [6.008, 2.104, 22.091], [8.17, 5.721, 19.705], [6.006, 5.603, 22.098], [4.744, 7.263, 20.257], [9.867, 7.509, 16.741], [9.597, 2.285, 18.221], [4.315, 3.877, 20.147], [9.78, 9.506, 14.872], [0.757, 9.102, 22.099], [4.094, 5.9, 17.938], [0.754, 5.604, 22.105], [8.517, 5.945, 16.429], [7.365, 0.508, 19.79], [2.229, 2.104, 23.483], [5.731, 7.134, 17.6], [8.77, 3.852, 23.86], [8.731, 2.109, 21.896], [5.161, 9.03, 18.198], [2.269, 7.656, 19.565], [3.484, 2.11, 21.899], [10.023, 0.329, 20.218], [10.142, 3.853, 22.388], [5.097, 0.082, 16.895], [9.54, 5.392, 18.21], [0.554, 3.845, 18.589], [8.346, 2.283, 19.877], [6.007, 9.102, 22.096], [4.788, 1.733, 17.846], [7.262, 7.56, 16.199], [3.482, 9.101, 21.903], [3.52, 3.853, 23.858], [8.728, 5.602, 21.903], [2.228, 5.602, 23.488], [0.616, 6.995, 18.484], [1.371, 5.464, 17.208], [8.33, 9.308, 19.866], [2.228, 9.102, 23.486], [8.503, 9.164, 16.328], [8.771, 0.356, 23.85], [8.769, 7.353, 23.861], [7.477, 9.102, 23.484], [9.822, 7.345, 20.084], [10.145, 0.354, 22.383], [6.329, 3.852, 23.909], [3.479, 5.602, 21.901], [7.479, 2.104, 23.48], [3.519, 7.352, 23.856], [4.895, 0.354, 22.385], [6.332, 0.355, 23.909], [1.079, 3.852, 23.915], [3.397, 5.709, 19.831], [7.477, 5.602, 23.486], [9.93, 3.766, 20.284], [3.746, 2.048, 19.52], [1.082, 0.354, 23.909], [1.079, 7.355, 23.919], [6.329, 7.354, 23.912], [4.442, 7.382, 15.976], [4.517, 0.35, 20.342], [2.13, 6.947, 14.911], [4.891, 3.853, 22.384], [8.731, 9.099, 21.901], [7.308, 3.924, 19.921], [1.479, 5.283, 19.643], [0.757, 2.105, 22.096], [4.892, 7.351, 22.385], [1.758, 8.247, 17.14], [3.765, 9.019, 19.797], [7.296, 7.623, 19.352], [1.898, 2.434, 18.918], [1.436, 3.318, 14.689], [1.744, 9.006, 13.652], [7.712, 0.263, 11.324], [3.2, 2.401, 13.494], [9.834, 6.575, 14.313], [0.507, 7.94, 14.803], [9.421, 0.622, 13.793], [2.831, 6.474, 16.559], [5.409, 0.454, 12.088], [5.257, 0.571, 14.396], [0.239, 8.918, 11.461], [8.869, 2.211, 14.465], [9.244, 9.684, 18.102], [10.469, 0.658, 18.417], [7.069, 5.624, 17.845], [0.926, 0.316, 16.904], [3.451, 8.23, 14.466], [2.865, 10.281, 18.459], [2.303, 2.85, 14.079], [7.869, 0.073, 13.072], [5.385, 0.498, 13.246]]}, "structure_after_r2SCAN": {"cell_angstrom": [10.5, 10.5, 29.0], "elements": "Si Si O O Si O O Si O Si Si Si O O O O Si Si O O O O Si O O O O O Si O Si O O O O O Si O Si O Si O O O O O O O O O Si O Si Si Si Si O Si O O O O O Si Si O O O O O O Si O Hf O Hf O O O O O O O O O Hf O Hf Hf O O O O O O Hf Hf O Hf Hf O O O O O O Hf Hf O Hf Hf Hf O O Hf O Hf O O Hf O Hf O O Hf Hf O Hf O O O O O O Hf O O O O Hf O Hf O O O O Ga O O Ga Ga Ga O O O O O Ga O O Ga O C O C", "tags": "011000010001101000101101010110100101011010111000000101110001111011010101222121111121211212211212111121122221112122212222222212112221112211221111111111111111111111111", "positions_angstrom": [[4.136, 7.156, 6.28], [6.31, 4.601, 11.85], [7.279, 1.882, 10.465], [8.192, 3.64, 8.599], [0.783, 10.255, 5.932], [3.46, 0.611, 8.964], [5.888, 6.121, 8.499], [1.922, 5.893, 11.144], [10.328, 5.417, 7.877], [1.398, 2.364, 6.426], [1.23, 7.497, 5.851], [4.574, 7.124, 12.01], [5.818, 6.089, 12.309], [1.045, 3.868, 6.002], [3.272, 2.386, 10.547], [9.166, 0.664, 8.797], [3.33, 0.616, 7.357], [4.938, 7.411, 8.896], [3.085, 6.479, 12.103], [4.761, 0.127, 6.818], [3.37, 10.288, 15.672], [6.682, 3.726, 13.195], [5.347, 4.935, 7.477], [2.591, 10.406, 11.549], [4.253, 4.158, 8.386], [4.596, 8.368, 13.028], [7.31, 9.97, 7.033], [1.273, 6.713, 9.912], [9.361, 8.245, 10.786], [4.71, 5.647, 6.161], [8.194, 3.173, 10.122], [0.608, 2.029, 7.807], [0.932, 1.259, 5.297], [1.044, 0.898, 9.983], [3.703, 7.352, 7.839], [2.571, 4.689, 10.319], [5.804, 9.42, 7.102], [5.098, 4.039, 10.951], [8.128, 3.744, 14.018], [8.168, 1.87, 6.652], [10.391, 1.658, 9.208], [9.794, 10.191, 6.528], [7.635, 4.473, 10.913], [0.31, 0.813, 12.672], [0.764, 5.599, 12.227], [0.265, 6.257, 5.408], [1.03, 7.616, 7.481], [5.348, 8.243, 6.033], [2.071, 10.156, 6.95], [5.714, 8.797, 8.605], [7.937, 3.423, 7.025], [9.784, 2.753, 10.257], [8.584, 0.428, 7.276], [2.624, 0.945, 10.292], [3.847, 3.793, 9.97], [9.821, 5.999, 12.824], [6.418, 3.913, 6.848], [10.377, 4.962, 6.315], [2.784, 7.264, 5.423], [4.619, 7.499, 10.442], [9.067, 7.008, 11.812], [9.124, 4.578, 13.05], [6.879, 10.693, 16.257], [0.256, 6.779, 8.646], [1.151, 10.002, 12.27], [8.094, 9.215, 10.626], [2.973, 2.084, 6.727], [9.534, 7.619, 9.281], [0.846, 8.879, 5.081], [7.946, 4.647, 15.349], [8.918, 4.305, 6.07], [2.175, 10.239, 16.822], [3.537, 0.803, 23.708], [10.157, 7.8, 22.245], [6.023, 2.551, 21.945], [8.232, 6.096, 19.56], [6.02, 6.05, 21.952], [4.758, 7.703, 20.11], [9.873, 7.84, 16.571], [9.624, 2.684, 18.104], [4.377, 4.347, 20.045], [9.687, 9.755, 14.737], [0.772, 9.549, 21.952], [4.176, 6.234, 17.828], [0.769, 6.051, 21.958], [8.531, 6.236, 16.276], [7.403, 0.912, 19.667], [2.244, 2.551, 23.337], [5.786, 7.518, 17.497], [8.785, 4.299, 23.713], [8.746, 2.556, 21.749], [5.208, 9.414, 18.073], [2.315, 8.096, 19.345], [3.499, 2.558, 21.753], [10.059, 0.726, 20.05], [10.156, 4.3, 22.242], [5.048, 0.523, 16.798], [9.587, 5.78, 18.05], [0.608, 4.255, 18.416], [8.374, 2.698, 19.737], [6.022, 9.55, 21.949], [4.867, 2.188, 17.76], [7.26, 7.842, 16.038], [3.497, 9.548, 21.756], [3.535, 4.3, 23.711], [8.743, 6.05, 21.756], [2.243, 6.049, 23.341], [0.652, 7.415, 18.326], [1.458, 5.884, 17.117], [8.367, 9.714, 19.717], [2.242, 9.549, 23.34], [8.421, 9.489, 16.174], [8.785, 0.803, 23.703], [8.784, 7.8, 23.715], [7.492, 9.549, 23.337], [9.861, 7.778, 19.935], [10.16, 0.801, 22.236], [6.344, 4.299, 23.762], [3.494, 6.05, 21.755], [7.494, 2.551, 23.333], [3.534, 7.8, 23.71], [4.91, 0.801, 22.238], [6.346, 0.802, 23.762], [1.094, 4.299, 23.768], [3.405, 6.148, 19.696], [7.492, 6.049, 23.34], [9.94, 4.216, 20.13], [3.822, 2.534, 19.406], [1.097, 0.801, 23.763], [1.094, 7.802, 23.772], [6.344, 7.801, 23.765], [4.46, 7.779, 15.887], [4.513, 0.791, 20.195], [2.165, 7.156, 14.827], [4.906, 4.3, 22.237], [8.746, 9.546, 21.754], [7.332, 4.329, 19.807], [1.491, 5.712, 19.519], [0.772, 2.552, 21.949], [4.906, 7.798, 22.239], [1.662, 8.705, 16.908], [3.805, 9.463, 19.617], [7.345, 8.029, 19.195], [1.997, 2.907, 18.779], [0.55, 3.645, 16.006], [1.631, 9.201, 13.642], [7.66, 0.312, 11.231], [2.098, 2.913, 14.447], [9.834, 6.718, 14.315], [0.495, 8.126, 14.869], [9.294, 0.79, 13.646], [2.955, 6.743, 16.429], [5.034, 1.288, 12.523], [5.151, 1.772, 14.786], [0.205, 8.992, 11.384], [8.807, 2.357, 14.421], [9.245, 10.064, 17.911], [10.436, 1.035, 18.218], [7.106, 5.993, 17.748], [0.963, 0.793, 16.733], [3.397, 8.534, 14.37], [2.974, 10.677, 18.18], [1.322, 3.265, 15.219], [7.688, 0.289, 12.987], [5.12, 1.523, 13.64]]}, "run_times": ["melt and quench of 2 cells with the learned potential PET-MAD, 64 runs (165 atoms): 2,053 to 5,381 s each on 4 vCPUs (AMD EPYC, Intel Xeon).", "r²SCAN relaxation, 126 runs (165 atoms): 139 to 1,157 s each on 16 vCPUs (AMD EPYC, Intel Xeon).", "HSE06 single point, 4 runs (165 atoms): 400 to 751 s each on 16 vCPUs (AMD EPYC, Intel Xeon)."]}